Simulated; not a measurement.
{"formula": "PrIr4B4", "space_group": "P4_2/n", "property": "Mössbauer parameters", "of": {"nucleus": "193Ir"}, "method": {"name": "r²SCAN", "program": "our DFT code", "known_error": "These runs use's own PAW data, which differ from the ground state's."}, "notes": ["Spin–orbit coupling is left out, which can move the gradients at and beside Ir. In our tests it moved some heavy elements' by next to nothing, and Bi's in Bi₂Se₃ by over half.", "The remaining notes are on the crystal's structure and ground state.", "Pr is calculated as trivalent, with its 4f electrons held in the core, so their moment and levels are left out. Its PAW file is pslibrary's, regenerated with an added f projector that was set by agreement with VASP.", "The ground state's values with spin–orbit coupling are our DFT code's without it, plus the changes that VASP finds in r²SCAN, since our DFT code can't add it with our PAW files that hold 4f electrons in the core."], "structure": {"origin_choice": 2, "cell": {"a": 7.688, "c": 3.962}, "sites": [["Pr", "2a", 0.25, 0.25, 0.25], ["Ir", "8g", 0.0905, 0.6409, 0.1426], ["B", "8g", 0.0292, 0.9081, 0.1437]], "relaxed_in": "r²SCAN", "starting_structure": "a calculated one from the Materials Project"}, "values": {"sites": {"Ir": {"isomer_shift_mm_per_s": 0.08, "quadrupole_splitting_mm_per_s": -1.99, "Vzz_1e21_V_per_m2": -11.8, "asymmetry": 0.76, "Vzz_axis": "towards a neighbouring B"}}}, "ground_state": {"method": "r²SCAN", "program": "our DFT code", "energy_above_hull_meV_per_atom": 0, "magnetic_order_without_4f_moments": "none"}, "notes_on_the_results": {"notes": ["The parameters are for atoms at rest. Velocities are for the γ ray of 73 keV. The splitting has the sign of eQVzz, for the ground level's tabulated quadrupole moment Q of +751 mb (Stone, IAEA, INDC(NDS)-0833, 2021).", "By Löwdin's projections in our DFT code, Ir's d orbitals hold 7.84 electrons, and dxy + dx²−y² − (dxz + dyz)/2 − dz² is +0.11, with z along the axis of Vzz. These counts move charge from anions to cations, so they compare only between sites with like neighbours, and to about 0.03 electron. A positive imbalance makes Vzz more positive, but uneven p orbitals, which aren't counted, often outweigh it.", "The isomer shift is against Ir metal, from the density at the nucleus by a straight line that is fitted to the measured shifts of 7 sites. So few sites make the known error itself unsure, and five of them are complex ions, which we calculated in salts of our own choice. Any hyperfine field from the 4f moments of Pr is left out."]}, "run_times": {"this_property": ["Our DFT code, r²SCAN single point with electric field gradients (18 atoms, 784 k-points): 68 s on 4 vCPUs (Intel Xeon).", "Our DFT code, r²SCAN single point with electric field gradients on a coarser k-mesh as a check (18 atoms, 400 k-points): 78 s on 4 vCPUs (Intel Xeon).", "Our DFT code, r²SCAN single point (18 atoms, 400 k-points): 23 s on 16 vCPUs (Intel Xeon).", "Together these used 16 vCPU-minutes."]}}